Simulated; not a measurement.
{"formula": "BaCoOS", "space_group": "Cmcm", "property": "vacancy", "of": {"defect": "O vacancy", "charge": 0}, "method": {"name": "r²SCAN supercell, relaxed in a fixed cell", "program": "dft", "known_error": "In 25 pure metals the vacancy's energy was 0.3 eV from the measured one on average and up to 1.1 eV off, and O's in twelve oxides 0.8 eV and up to 1.9; no alloy or metallic compound was checked, and of magnetic compounds only two oxides, whose O vacancies were 0.3 and 0.9 eV too high."}, "notes": ["It is in an antiferromagnetic supercell of 64 atoms that repeats every 10.6 Å.", "In the compound the chemical potential of O is at most its element's, and wherever it is lower, the vacancy costs less by as much.", "Only the neutral defect was calculated, though in a crystal with a gap a charged one may cost less.", "The remaining notes are on the crystal's structure and ground state.", "r²SCAN can choose the wrong magnetic order, or give one to a crystal that really has none.", "r²SCAN puts the magnetic metals Cr, Fe and Co too low in energy beside many of their compounds, so this crystal's energy above the hull may be too high."], "caution": "The crystal's structure or ground state is in some doubt; see the notes after the results.", "values": {"formation_energy_with_its_atom_put_in_its_element_eV": 4.64, "the_same_with_no_atom_moved_eV": 4.95, "element_as": "O₂ molecules", "change_of_net_moment_muB": 0.0}, "structure": {"cell": {"a": 3.961, "b": 12.708, "c": 6.089}, "sites": [["Ba", "4c", 0, 0.386, 0.25], ["Co", "4c", 0, 0.0939, 0.25], ["O", "4a", 0, 0, 0], ["S", "4c", 0, 0.6874, 0.25]], "relaxed_in": "r²SCAN", "starting_structure": "a calculated one from the Materials Project"}, "ground_state": {"method": "r²SCAN", "program": "dft", "energy_above_hull_meV_per_atom": 15, "magnetic_order": "antiferromagnetic"}, "notes_on_the_results": {"notes": ["Relaxing moves the nearest atoms: 2 Co by 0.27 Å outwards.", "The crystal's gap in r²SCAN is 1.30 eV, and the vacancy leaves 2.0 electrons in it, about 0.3 eV above the valence band. Further filled levels lie up to about 0.3 eV above the valence band.", "A learned potential (PET-OMat) gave DFT its first guess, and found no other low minimum by pushing the atoms around this vacancy.", "The remaining notes are on the crystal's structure and ground state.", "Without a U, the gap in r²SCAN of a compound with moments on an open d shell can be several times too narrow."]}, "run_times": {"this_property": ["The learned potential PET-OMat, relaxations of a supercell with a vacancy (63 atoms, 1 defect position): 35 s on 16 vCPUs (AMD EPYC).", "r²SCAN relaxation in a fixed cell, 2 runs (9 k-points, spin-polarised): 62 s (64 atoms, 4 steps) and 79 s (63 atoms, 5 steps) on 16 vCPUs (AMD EPYC).", "r²SCAN single point, 3 runs (spin-polarised): from 9 s (16 atoms, 64 k-points) to 94 s (63 atoms, 16 k-points) on 16 vCPUs (AMD EPYC), summing to 2.8 min.", "r²SCAN single point (16 atoms, 36 k-points, spin-polarised): 20 s on 4 vCPUs (AMD EPYC).", "Together these used 92 vCPU-minutes.", "Its runs, timed or not, include those on the perfect crystal, but not any shared ones behind its element's energy."]}}